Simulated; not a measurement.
{"formula": "CsF", "space_group": "Pm-3m", "property": "orbital make-up of the electronic states", "method": {"name": "r²SCAN, with Löwdin's projections of the states", "program": "our DFT code", "known_error": "In our tests on 61 crystals, our DFT code and VASP agreed within 0.05 eV on a centre and 1 point on a share nine times in ten, but another choice of orbitals often changes a share by 10 to 60% of itself, and typically moves a centre by 0.1 eV, or by 0.3 for an early metal's d and 0.7 for a metal's p."}, "notes": ["Our DFT code projects the states on free atoms' orbitals, made orthogonal by Löwdin's method, and our own script averages over energy, so counts and shares are approximate.", "A shell's centre is the mean energy of the middle 80% of its filled states, over all its element's atoms, and its marks are the means around their 10% and 90% points. Its count includes its share of the bonds, so a formally empty shell has one too.", "What a shell has below the lowest energy that is counted, as in the 2s bands of N, O and F, is left out, so its count can be short.", "Energies are from the valence-band top, and states are counted down to −12 eV, or −17 for Cs 5p. A shell may have gaps between its marks, so its centre is a mean and needn't be a level. Weight in a distant band can pull a mark far out, and the centre too.", "The shares of the highest filled and the lowest empty state are means over any states that are degenerate with them. Those within 0.3 eV can differ, since a flatter band nearby can outweigh that state.", "The empty d shell of Cs isn't projected on, so the other atoms' shares take in part of that weight.", "These states are calculated without spin–orbit coupling, which would split Cs 5p.", "The remaining notes are on the crystal's structure and ground state.", "A real form can lie above another if it is made at high pressure or temperature. DFT can also misrank two forms, as r²SCAN puts rutile above anatase, and hcp Co above bcc.", "The gap of a halide in r²SCAN is typically 25 to 35% too narrow, by our tests."], "caution": "Some of these results are doubtful; see the notes after them.", "structure": {"cell": {"a": 3.635}, "sites": [["Cs", "1a", 0, 0, 0], ["F", "1b", 0.5, 0.5, 0.5]], "relaxed_in": "r²SCAN", "starting_structure": "a calculated one from the Materials Project"}, "values": {"filled_shells": {"Cs 5p": {"electrons_per_atom": 5.9, "centre_eV": -5.6, "lower_mark_eV": -6.5, "upper_mark_eV": -4.6}, "F 2p": {"electrons_per_atom": 5.9, "centre_eV": -0.33, "lower_mark_eV": -0.6, "upper_mark_eV": -0.1}}, "shares_within_0.3_eV_of_the_valence_band_top_percent": {"F 2p": 96, "the rest": 4}, "shares_within_0.3_eV_of_the_conduction_band_bottom_percent": {"the rest": 100}, "shares_of_the_highest_filled_state_percent": {"F 2p": 95, "the rest": 5}, "shares_of_the_lowest_empty_state_percent": {"the rest": 100}}, "ground_state": {"method": "r²SCAN", "program": "our DFT code", "energy_above_hull_meV_per_atom": 72, "magnetic_order": "none"}, "notes_on_the_results": {"notes": ["The highest energy at which Cs 5p holds most of the states is −4.35 eV, and the next band begins 3.40 eV above that.", "The rest of the states lies in shells that aren't named, such as most elements' outer s, or in no orbital, as between the atoms. At the conduction-band bottom it is so large that the named shells are a poor description. Most metals' empty p shells aren't projected on, so their neighbours' counts and shares take in part of that weight.", "The remaining notes are on the crystal's structure and ground state.", "The crystal lies 72 meV per atom above another structure of this formula, a measured one (COD 9008621) in space group Fm-3m."]}, "run_times": {"this_property": ["Our DFT code, r²SCAN single point with density of states (2 atoms, 7×7×7 k-mesh, 15×15×15 k-mesh for the density of states): 3 s on 4 vCPUs (AMD EPYC)."]}}